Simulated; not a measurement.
{"formula": "Zr5TaSi4", "space_group": "P4/m", "property": "phonon spectrum", "method": {"name": "harmonic phonons by finite displacements in r²SCAN", "program": "The DFT code for the forces and phonopy 4.13 for the interpolation, with our own scripts for the force constants and sums", "known_error": "In our tests on crystals that r²SCAN makes metals without moments, the entropy at 298 K was typically 2% from the measured one and at worst 13% too low (13 crystals), the highest optical frequency at Γ, without any longitudinal shift, typically 4% and at worst 14% (14), and the zone's boundary wasn't tested."}, "notes": ["The force constants are from frozen waves at 7 distinct wavevectors, on a superlattice that is at least 14 Å across.", "The electrons are smeared by 0.15 eV, which weakens any anomaly that comes from the Fermi surface.", "The sums over the modes are given whether or not the crystal survives to each temperature, and leave out anharmonicity, thermal expansion and the electrons' part.", "The k-points can move a metal's low modes far: in our tests a denser mesh raised one by half in one metal, and made a large imaginary one real in another.", "An instability that the Fermi surface causes between the calculated wavevectors could be missed, as could a weak one to a uniform strain.", "The Debye temperature is that of a Debye spectrum with the same mean frequency, and can lie far from the usual one, which rests on the sound waves.", "The dispersion's lines are in the reciprocal axes of the conventional cell, and run from Γ up to the wave that doubles the primitive cell. A point with * is interpolated, which is least sure for the lowest branches, and can make a real mode imaginary.", "The values leave out spin–orbit coupling."], "values": {"has_imaginary_modes": false, "highest_frequency_cm-1": 419, "optical_frequencies_at_gamma_cm-1": [111, 139, 148, 148, 163, 165, 170, 176, 176, 176, 176, 204, 205, 205, 215, 310, 310, 314, 318, 318, 324, 331, 339, 339, 345, 409, 419], "frequencies_at_zone_boundary_cm-1": {"X": [82, 84, 88, 102, 125, 142, 144, 154, 159, 162, 162, 168, 183, 194, 197, 198, 199, 209, 307, 309, 311, 312, 321, 328, 333, 334, 337, 338, 414, 414], "A": [92, 110, 130, 130, 159, 160, 160, 167, 169, 173, 173, 173, 176, 184, 184, 190, 201, 201, 289, 309, 318, 322, 322, 332, 333, 342, 342, 342, 408, 408], "Z": [95, 129, 129, 129, 145, 148, 148, 170, 170, 173, 173, 182, 183, 186, 193, 193, 204, 220, 300, 300, 312, 327, 334, 334, 334, 338, 338, 352, 403, 412], "R": [98, 119, 132, 133, 152, 154, 163, 164, 170, 176, 177, 180, 183, 189, 190, 195, 196, 205, 300, 307, 320, 320, 327, 331, 331, 334, 344, 348, 407, 408], "M": [98, 113, 120, 120, 127, 130, 145, 145, 158, 158, 174, 175, 180, 192, 192, 195, 197, 197, 307, 308, 313, 321, 325, 325, 330, 330, 331, 334, 411, 411]}, "dispersion_cm-1": {"(ζ, 0, 0)": {"ζ = 0": [0, 0, 0, 111, 139, 148, 148, 163, 165, 170, 176, 176, 176, 176, 204, 205, 205, 215, 310, 310, 314, 318, 318, 324, 331, 339, 339, 345, 409, 419], "ζ = 1/4*": [44, 48, 75, 110, 122, 149, 152, 155, 161, 165, 166, 171, 183, 184, 199, 203, 204, 213, 308, 310, 310, 316, 323, 326, 329, 337, 338, 342, 411, 417], "ζ = 1/2": [82, 84, 88, 102, 125, 142, 144, 154, 159, 162, 162, 168, 183, 194, 197, 198, 199, 209, 307, 309, 311, 312, 321, 328, 333, 334, 337, 338, 414, 414]}, "(ζ, ζ, 0)": {"ζ = 0": [0, 0, 0, 111, 139, 148, 148, 163, 165, 170, 176, 176, 176, 176, 204, 205, 205, 215, 310, 310, 314, 318, 318, 324, 331, 339, 339, 345, 409, 419], "ζ = 1/4*": [68, 69, 98, 112, 126, 135, 152, 155, 159, 159, 164, 177, 181, 188, 198, 200, 203, 209, 308, 309, 309, 318, 323, 326, 328, 335, 337, 340, 411, 416], "ζ = 1/2": [98, 113, 120, 120, 127, 130, 145, 145, 158, 158, 174, 175, 180, 192, 192, 195, 197, 197, 307, 308, 313, 321, 325, 325, 330, 330, 331, 334, 411, 411]}, "(0, 0, ζ)": {"ζ = 0": [0, 0, 0, 111, 139, 148, 148, 163, 165, 170, 176, 176, 176, 176, 204, 205, 205, 215, 310, 310, 314, 318, 318, 324, 331, 339, 339, 345, 409, 419], "ζ = 1/4*": [91, 91, 95, 119, 146, 146, 159, 159, 161, 169, 175, 178, 188, 191, 191, 194, 202, 202, 307, 307, 317, 326, 326, 330, 337, 340, 340, 344, 407, 416], "ζ = 1/2": [95, 129, 129, 129, 145, 148, 148, 170, 170, 173, 173, 182, 183, 186, 193, 193, 204, 220, 300, 300, 312, 327, 334, 334, 334, 338, 338, 352, 403, 412]}}, "density_of_states": {"bin_width_cm-1": 25, "percent_of_modes": [0, 0, 1, 4, 6, 9, 17, 17, 6, 0, 0, 1, 14, 18, 0, 0, 7]}, "mean_frequency_cm-1": 231, "mean_frequency_by_element_cm-1": {"Zr": 180, "Ta": 124, "Si": 322}, "debye_temperature_of_the_mean_frequency_K": 443, "widest_gap_cm-1": 69, "branch_groups": [{"branches": 18, "range_cm-1": [0, 220], "kinetic_energy_percent": {"Zr": 77, "Ta": 16}}, {"branches": 10, "range_cm-1": [289, 352], "kinetic_energy_percent": {"Si": 89, "Zr": 11}}, {"branches": 2, "range_cm-1": [403, 419], "kinetic_energy_percent": {"Si": 96}}], "zero_point_energy_meV_per_atom": 43.0, "vibrational_free_energy_meV_per_atom": {"50 K": 43, "100 K": 41, "200 K": 28, "298 K": 6, "600 K": -104, "1000 K": -307}, "vibrational_entropy_J_per_K_mol_atoms": {"50 K": 1.3, "100 K": 6.5, "200 K": 17.6, "298 K": 26.0, "600 K": 42.4, "1000 K": 54.9}, "isochoric_heat_capacity_J_per_K_mol_atoms": {"50 K": 3.8, "100 K": 11.7, "200 K": 19.6, "298 K": 22.2, "600 K": 24.2, "1000 K": 24.7}, "isochoric_specific_heat_at_298_K_J_per_g_K": 0.297, "mean_on_site_force_constant_N_per_m": {"Zr": 190, "Ta": 179, "Si": 179}, "rms_displacement_along_one_axis_at_298_K_Å": {"Zr": 0.059, "Ta": 0.059, "Si": 0.064}, "rms_displacement_along_one_axis_at_0_K_Å": {"Zr": 0.034, "Ta": 0.029, "Si": 0.045}, "rms_displacement_by_axis_at_298_K_Å": {"Zr": {"c": 0.061, "perpendicular to c": 0.058}, "Ta": {"c": 0.069, "perpendicular to c": 0.053}, "Si": {"c": 0.066, "perpendicular to c": 0.063}}}, "structure": {"cell": {"a": 6.978, "c": 3.732}, "sites": [["Zr", "1a", 0, 0, 0], ["Zr", "4k", 0.1794, 0.3296, 0.5], ["Ta", "1c", 0.5, 0.5, 0], ["Si", "4j", 0.1258, 0.6215, 0]], "relaxed_in": "r²SCAN", "starting_structure": "a calculated one, made by putting other elements into a structure from the Materials Project or the Crystallography Open Database and relaxing it with the learned potential PET-OMat"}, "ground_state": {"method": "r²SCAN", "program": "dft", "energy_above_hull_meV_per_atom": 7, "magnetic_order": "none"}, "notes_on_the_results": {"notes": ["The zone's boundary is listed only where a wave doubles the cell. The softest mode there has 69% of its kinetic energy on Ta and 24% on Zr, and moves the atoms mostly along c. Ta moves furthest."]}, "run_times": {"this_property": ["r²SCAN single point (10 atoms, 512 k-points): 32 s on 4 vCPUs (Intel Xeon).", "r²SCAN single point, 61 runs: from 24 s (10 atoms, 512 k-points) to 6.5 min (40 atoms, 128 k-points) on 16 vCPUs (Intel Xeon), summing to 87 min.", "phonopy, phonon spectrum and thermal properties from given force constants (10 atoms): 2 s on 4 vCPUs (AMD EPYC).", "phonopy, phonon density of states from given force constants (10 atoms): 2 s on 4 vCPUs (Intel Xeon).", "phonopy, phonon dispersion from given force constants (10 atoms): 1 s on 4 vCPUs (Intel Xeon).", "Together these used 23 vCPU-hours."]}}